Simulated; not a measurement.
{"formula": "Ra2ScTaO6", "space_group": "Fm-3m", "property": "electric field gradients and quadrupole couplings", "method": {"name": "r²SCAN", "program": "dft", "known_error": "In our tests on 74 crystals, 83 quadrupole couplings of various elements lay typically 10% from the measured ones, and within 25% four times in five, though small ones can be far off."}, "notes": ["The gradients are for atoms at rest. Vzz is the tensor's principal value of largest size. A coupling is the size of eQVzz/h, for the isotope's tabulated quadrupole moment Q (Stone, IAEA, INDC(NDS)-0833, 2021).", "Spin–orbit coupling is left out, which can move the gradients at and beside Ta. In our tests it moved some heavy elements' by next to nothing, and Bi's in Bi₂Se₃ by over half.", "The remaining notes are on the crystal's structure and ground state.", "Nearly all the compounds of Ra from which the hull is built are copies of like elements' compounds, so a missing competing phase is likelier than usual.", "In a wide-gap oxide of Ti, V, Nb, Ta, Mo or W, the gap in r²SCAN is typically 0 to 15% below the measured edge of absorption, by our tests.", "With spin–orbit coupling a gap in r²SCAN is usually too narrow, so it needn't be nearer the real one than the gap without."], "values": {"sites": {"Ra": {"Vzz_1e21_V_per_m2": 0.0}, "Sc": {"Vzz_1e21_V_per_m2": 0.0}, "Ta": {"Vzz_1e21_V_per_m2": 0.0}, "O": {"Vzz_1e21_V_per_m2": 1.39, "asymmetry": 0.0, "Vzz_axis": "along ⟨100⟩ (along its bonds to Sc and Ta)", "isotope": "17O", "quadrupole_coupling_size_MHz": 0.86, "highest_NQR_line_MHz": 0.258}}}, "structure": {"cell": {"a": 8.333}, "sites": [["Ra", "8c", 0.25, 0.25, 0.25], ["Sc", "4a", 0, 0, 0], ["Ta", "4b", 0.5, 0.5, 0.5], ["O", "24e", 0.2585, 0, 0]], "relaxed_in": "r²SCAN", "starting_structure": "a guess, made by putting other elements into another crystal's structure, with its cell estimated from like compounds, by learned potentials and a fit to DFT's volumes"}, "ground_state": {"method": "r²SCAN", "program": "dft", "energy_above_hull_meV_per_atom": 0, "magnetic_order": "none"}, "notes_on_the_results": {"notes": ["Among the atoms of O, Vzz lies along 3 different directions.", "By Löwdin's projections, O's p orbital along the axis of Vzz holds 1.64 electrons, and the two across it 1.67 each on average. These counts move charge from anions to cations, so they compare only between sites with like neighbours, and to about 0.03 electron. In our tests an imbalance of under 0.2 electron followed the gradient poorly."]}, "run_times": {"this_property": ["r²SCAN single point with electric field gradients (10 atoms, 7×7×7 k-mesh): 12 s on 4 vCPUs (Intel Xeon).", "r²SCAN single point (10 atoms, 7×7×7 k-mesh): 12 s on 4 vCPUs (Intel Xeon).", "Together these used 96 vCPU-seconds."]}}